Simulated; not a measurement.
{"formula": "MnCuAs", "space_group": "Pnma", "property": "surface energy and work function", "of": {"face": "(0 0 1)", "termination": "Mn, with As at 0.37 Å beneath it as cut"}, "method": {"name": "r²SCAN on a slab", "program": "dft", "known_error": "In our r²SCAN tests on four faces of Fe and Ni, work functions were 0.25 to 1.0 eV too low, and Fe's mean surface energy matched measurement; other magnets' are untested."}, "notes": ["The slab was started in the crystal's magnetic order, and no other was tried at the face.", "The surface stress is rough: in our test on one face of a metal, it went from 0.8 to 1.9 N/m with the mesh and the thickness.", "The moments are sizes, for each element's outermost atoms, however deep those lie. Each is within a sphere whose radius is about 0.4 of its atom's shortest bond, so a change in that bond at the face changes the value by that alone.", "The cut breaks 23.8 Mn–Cu (2.79 to 2.91 Å), 15.9 Mn–As (2.79 Å) and 7.9 Cu–As (2.44 Å) bonds per nm², for the two new faces together.", "The slab is bare and stoichiometric. A learned potential (PET-OMat) chose its cut and starting positions, from which r²SCAN relaxed it. A reconstruction may have been missed, and no other thickness was tried.", "The remaining notes are on the crystal's structure and ground state.", "r²SCAN can choose the wrong magnetic order, or give one to a crystal that really has none."], "caution": "The crystal's structure or ground state is in some doubt; see the notes after the results.", "values": {"surface_energy_J_per_m2": 0.96, "work_function_eV": 3.67, "tensile_surface_stress_averaged_over_directions_N_per_m": -0.1, "outer_atoms_move_out_from_slab_middle_A": {"Mn": -0.3}, "moment_within_spheres_of_topmost_atoms_μB": {"Mn": 4.03}, "their_moment_within_spheres_in_the_crystal_μB": {"Mn": 4.03}}, "structure": {"cell": {"a": 6.554, "b": 3.845, "c": 7.22}, "sites": [["Mn", "4c", 0.0388, 0.25, 0.1768], ["Cu", "4c", 0.1182, 0.25, 0.5567], ["As", "4c", 0.2425, 0.25, 0.875]], "relaxed_in": "r²SCAN", "starting_structure": "a calculated one from the Materials Project", "slab": {"atoms": 48, "thickness_A": 14.4, "surface_cell": {"a": 6.55, "b": 7.69, "gamma": 90.0}}}, "ground_state": {"method": "r²SCAN", "program": "dft", "energy_above_hull_meV_per_atom": 49, "magnetic_order": "antiferromagnetic"}, "notes_on_the_results": {"notes": ["The remaining notes are on the crystal's structure and ground state.", "Calculated moments can open a gap as narrow as this crystal's in one that is really a metal, as r²SCAN's do in TaSe₂, though a real gap may also be wider."]}, "run_times": {"this_property": ["The learned potential PET-OMat, first guess at the structure, which DFT may not use (12 atoms): 9 s on 4 vCPUs (AMD EPYC).", "The learned potential PET-OMat, screening and relaxations of candidate slabs, 3 runs (at most 96 atoms): from 66 s (1 face) to 6.3 min (13 faces) on 16 vCPUs (AMD EPYC), summing to 9.0 min.", "r²SCAN relaxation in a fixed cell, 3 runs (spin-polarised, cell with vacuum): from 2.7 min (24 atoms, 50 k-points, 6 steps) to 7.8 min (48 atoms, 30 k-points, 8 steps) on 16 vCPUs (Intel Xeon), summing to 18 min.", "r²SCAN single point, 6 runs (spin-polarised): from 56 s (12 atoms, 1,248 k-points) to 7.5 min (48 atoms, 72 k-points, cell with vacuum) on 16 vCPUs, summing to 21 min.", "r²SCAN single point with band energies (60 atoms, 48 k-points, bands at 14 k-points, spin-polarised, cell with vacuum): 13 min on 16 vCPUs (Intel Xeon).", "Together these used 16 vCPU-hours.", "These runs were for 3 cuts of its faces together."]}}